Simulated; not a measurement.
{"formula": "In2Se3", "space_group": "P-3m1", "property": "Seebeck coefficient against doping and temperature", "of": {"carriers": "electrons"}, "method": {"name": "Boltzmann equation at a constant relaxation time, on r²SCAN's bands with spin–orbit coupling and without rVV10", "program": "The DFT code and BoltzTraP2 26.3.1", "known_error": "In our tests on 18 doped crystals with gaps under 1 eV in r²SCAN, it missed 76 measured coefficients by 24 μV/K in the median, and nine in ten by under 100. Our checks add no k-points between the lines that a note describes, so a value can occasionally be off by several times what they show, above all where many bands cross near an edge, as in a supercell."}, "notes": ["The undoped values hang on the gap, and the coefficient above all on the assumption that electrons and holes have the same relaxation time.", "Each mass is that of one parabolic band with as many electrons and the same conductivity or Seebeck coefficient. Those are of the electrons alone, and count the undoped crystal's own among them.", "The values without an axis are for grains of all orientations side by side.", "While one sign of carrier conducts, the coefficient depends on how the relaxation time changes with energy, and not on its length. The second set of values has scattering in proportion to the density of states, which in doped crystals missed measurements by more, nearly always falling short, and sometimes had the wrong sign.", "The highest power factor is sought among the dopings of 10¹⁷ to 10²¹ per cm³ that give the coefficient the carriers' own sign, and leave the Fermi level within 0.5 eV of the gap.", "Doping only moves the Fermi level in the static crystal's bands, which is crude at 10²¹ per cm³. Phonon drag and polarons are left out, and whether the crystal can be so doped or so heated isn't calculated.", "The remaining notes are on the crystal's structure and ground state.", "A real form can lie above another if it is made at high pressure or temperature. DFT can also misrank two forms, as r²SCAN puts rutile above anatase, and hcp Co above bcc."], "caution": "Some of these results are doubtful; see the notes after them.", "structure": {"cell": {"a": 3.955, "c": 9.548}, "sites": [["In", "2d", "1/3", "2/3", 0.1947], ["Se", "1a", 0, 0, 0], ["Se", "2d", "1/3", "2/3", 0.6661]], "relaxed_in": "r²SCAN+rVV10", "starting_structure": "a calculated one from the Materials Project"}, "values": {"net_doping_per_cm3": [1e+18, 1e+19, 1e+20, 1e+21], "seebeck_coefficient_microvolt_per_K": {"300 K": [-406, -231, -79, null], "600 K": [-128, -202, -140, null], "900 K": [-90, -110, -159, -60]}, "seebeck_coefficient_with_scattering_by_density_of_states_microvolt_per_K": {"300 K": [-374, -188, -50, null], "600 K": [-265, -233, -97, null], "900 K": [-195, -188, -128, -24]}, "seebeck_coefficient_by_axis_microvolt_per_K": {"a": {"300 K": [-415, -232, -80, null], "600 K": [-225, -248, -142, null], "900 K": [-164, -173, -172, -67]}, "c": {"300 K": [-382, -230, -77, null], "600 K": [58, -92, -132, null], "900 K": [58, 28, -118, -27]}}, "conductivity_over_relaxation_time_1e18_per_ohm_m_s": {"300 K": [0.12, 1.1, 10, null], "600 K": [1.2, 1.7, 10, null], "900 K": [4.9, 5.2, 11, 74]}, "conductivity_over_relaxation_time_by_axis_1e18_per_ohm_m_s": {"a": {"300 K": [0.13, 1.2, 12, null], "600 K": [1.2, 1.8, 11, null], "900 K": [4.9, 5.4, 12, 91]}, "c": {"300 K": [0.091, 0.85, 7.8, null], "600 K": [1.3, 1.5, 7.4, null], "900 K": [4.9, 4.9, 8.0, 39]}}, "undoped_seebeck_coefficient_microvolt_per_K": {"300 K": -218, "600 K": -114, "900 K": -88}, "undoped_seebeck_coefficient_with_scattering_by_density_of_states_microvolt_per_K": {"300 K": -503, "600 K": -268, "900 K": -195}, "undoped_seebeck_coefficient_by_axis_microvolt_per_K": {"a": {"300 K": -398, "600 K": -219, "900 K": -162}, "c": {"300 K": 94, "600 K": 79, "900 K": 61}}, "undoped_conductivity_over_relaxation_time_1e18_per_ohm_m_s": {"300 K": 0.027, "600 K": 1.2, "900 K": 4.9}, "undoped_conductivity_over_relaxation_time_by_axis_1e18_per_ohm_m_s": {"a": {"300 K": 0.026, "600 K": 1.1, "900 K": 4.9}, "c": {"300 K": 0.03, "600 K": 1.2, "900 K": 4.9}}, "undoped_carriers_of_each_sign_per_cm3": {"300 K": 1.8e+17, "600 K": 8.6e+18, "900 K": 3.9e+19}, "fermi_level_above_the_conduction_band_bottom_eV": {"300 K": [-0.06, 0.0, 0.13, null], "600 K": [-0.06, -0.03, 0.11, null], "900 K": [-0.02, -0.01, 0.08, 0.49]}, "conductivity_mass_in_electron_masses": {"300 K": [0.25, 0.26, 0.27, null], "600 K": [0.27, 0.27, 0.28, null], "900 K": [0.29, 0.29, 0.3, 0.38]}, "seebeck_mass_in_electron_masses": {"300 K": [0.58, 0.58, 0.59, null], "600 K": [0.59, 0.59, 0.6, null], "900 K": [0.61, 0.61, 0.61, 0.68]}, "highest_power_factor_over_relaxation_time_1e10_W_per_m_K2_s": {"300 K": 7.2, "600 K": 20, "900 K": 34}, "doping_at_that_power_factor_per_cm3": {"300 K": 4e+19, "600 K": 1e+20, "900 K": 3e+20}, "seebeck_coefficient_at_that_power_factor_microvolt_per_K": {"300 K": -133, "600 K": -130, "900 K": -117}, "gap_of_these_bands_eV": 0.3}, "ground_state": {"method": "r²SCAN+rVV10", "program": "dft", "energy_above_hull_meV_per_atom": 20, "magnetic_order": "none"}, "notes_on_the_results": {"notes": ["The undoped crystal's own electrons and holes change the coefficient by 10 μV/K or more up to 10¹⁸ per cm³ at 300 K, up to 10¹⁹ at 600 K and up to 10²⁰ at 900 K, and the second set's often at heavier doping and lower temperature too. Those values hang on the gap, and on giving electrons and holes the same relaxation time. r²SCAN usually makes a gap too narrow. HSE06 gives these bands a gap of 0.60 eV.", "The bands have a gap of 0.30 eV, against a gap of 0.30 eV without spin–orbit coupling.", "Within 0.3 eV of their bottom, the conduction bands have minima at M (3 valleys). Valleys with a barrier of under 15 meV between them count as one. Where two bands cross, the interpolation can make the crossing look like a valley.", "The sums count the calculated bands' states within 1.2 eV of the band edges, with BoltzTraP2's limit on the Fermi function's argument (fd._FD_XMAX) set to 60. For the second set, our script finds the mean squared velocity at each energy in bins of 0.005 meV, on up to eight randomly shifted k-meshes.", "BoltzTraP2 interpolated the bands from 1,365 k-points that symmetry leaves distinct, and misses further points near the edges by about 1 meV. The crystal's lattice planes lie up to 9.5 Å apart, so each k-point near a band edge was put on a line of 16 across the zone, at right angles to those planes. As a check, the sums were repeated with lines of half as many, and with a Fourier series that is smoother from one line to the next, and on a coarser mesh of the interpolated bands, each time with other random shifts. That changes the given tables of Seebeck coefficients and conductivities by 1% or less, with a coefficient's size taken as at least 86 μV/K and at most 500.", "A null Seebeck coefficient at one doping is where the Fermi level would lie over 0.5 eV beyond the gap, which wasn't calculated.", "The remaining notes are on the crystal's structure and ground state.", "The crystal lies 20 meV per atom above another structure of this formula, one built by analogy with a form of In₂S₃, in space group I4_1/amd.", "In r²SCAN+rVV10, a gap as narrow as this crystal's is often half the real one, or less."]}, "run_times": {"this_property": ["r²SCAN single point, 2 runs (5 atoms): 3 s (72 k-points) and 7 s (400 k-points) on 4 vCPUs (Intel Xeon).", "r²SCAN single point with band energies, 3 runs (5 atoms, 243 k-points): from 5 s (bands at 31 k-points) to 12 s (bands at 140 k-points) on 4 vCPUs (Intel Xeon), summing to 24 s.", "r²SCAN+SOC single point with band energies, 3 runs (5 atoms, 144 k-points): from 22 s (bands at 50 k-points) to 47 s (bands at 199 k-points) on 16 vCPUs (AMD EPYC), summing to 1.8 min.", "r²SCAN+SOC single point with band energies, 4 runs (5 atoms, 144 k-points): from 4.4 min (bands at 227 k-points) to 7.5 min (bands at 228 k-points) on 4 vCPUs (Intel Xeon), summing to 23 min.", "BoltzTraP2, band interpolation and Boltzmann transport, 4 runs (5 atoms, 8 bands): from 17 s to 37 s (both of those: 1,365 irreducible k-points) on 4 vCPUs (AMD EPYC), summing to 97 s.", "BoltzTraP2, band interpolation and search for valleys (5 atoms, 8 bands, 462 irreducible k-points): 6 s on 4 vCPUs (AMD EPYC).", "Together these used 2.1 vCPU-hours."]}}